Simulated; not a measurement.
{"step": "TiCpCl3* → TiCl3* + (Cp)*", "covered_by": "H*, 9 in the cell, or 6.6 a nm²", "abbreviations": {"Cp": "cyclopentadienyl, C5H5"}, "face": "γ-TiAl(110)", "about": "Part of a network of reactions for the thermal atomic layer deposition of TiAl on itself. The slab was cut from the crystal at rev-vdW-DF2's lattice (a = 2.808, c = 4.064 Å), and is 8.4 Å thick, with its lowest 57% of atoms held and Al outermost. Its indices are those of the usual four-atom cell, whose a is √2 times that one. In rev-vdW-DF2 it had the lowest surface energy, by only 1 to 3%, of 8 endings of 5 low-index faces that aren't polar, each in its smallest cell, at chemical potentials midway between those of the film's equilibria with its two neighbouring solids. In rev-vdW-DF2's tests of this slab with Cl, CO and an adatom, a finer k-mesh than the energies' moved an energy of adsorption by up to 0.02 eV (1.3%), a wider cell (where the site was the same) by 0.02 eV (1.4%), and more held layers by 0.09 eV (6.0%), where the percentages are of those energies' mean size. The film is taken to be this form of the crystal, though it may grow in another, or be amorphous. The clean slab has no moment in rev-vdW-DF2, but r²SCAN+rVV10 has a magnetic state that is 5 meV an atom lower, which isn't used.", "method": "Plane-wave PAW DFT in our DFT code. rev-vdW-DF2 made the structures and vibrations, from starts that learned potentials proposed, and r²SCAN+rVV10, optB88-vdW and RPBE are single points on those structures. optB88-vdW is close kin to rev-vdW-DF2, so their agreement shows little. RPBE has no dispersion, so it binds large fragments too weakly, to the slab and to each other. A star marks what is adsorbed. Energies are electronic, with no zero-point energy unless they say so. PET-MAD ran with D3 dispersion. The slab is Al48Ti36, with its lowest 48 atoms held, in a cell of 1.37 nm² by 27.5 Å, with a dipole correction. Its k-mesh is 2×2 shifted for structures and 3×3 for energies, which are extrapolated from a Gaussian smearing of 0.2 eV. Each energy had a search for lower electronic states. rev-vdW-DF2's also tested for a magnet, and the other methods have spin only where it found one. In a bond or a structure the slab's atoms are marked (s) and the layer's (l), and z is from the slab's highest atom under the layer alone. Atoms count as bonded within 1.22 times the sum of their covalent radii plus 0.1 Å, and hollows of different stacking aren't told apart. Wavenumbers are with the slab held still, so by the reduced mass the stretch of a bond to one of its atoms is too low, by up to about half where that atom is much the lighter. The layer is held still too, so the stretch of a heavy atom's bond to one of its light atoms can be several times too low. The layer's copies are spectators, and whatever the equation names is added to them. Every structure has that same count, which stay whole on the slab but are arranged anew, and its energy is taken against the layer alone, as its own search arranged it, which needn't be the lowest way. What is added can squeeze the spectators into the rest of a small cell, which can cost more than on a wide face at this coverage. Only a metal atom that is added, bare or in a complex, may bond to spectators, and not if one of its ligands is their like. Any other bond to one counts as another species, and so as another step. Whether such a layer would form, or last at a process's temperature, isn't tested here. Each reactant and product is at its lowest found, in a cell of its own with the whole layer. But TiCpCl3* was sought by landing the free molecule, so a lower form may lie behind a barrier. A path may pass through such a form, and the values still count from the given one.", "the_layer_alone_in_rev-vdW-DF2": {"copies_by_their_bonds": {"H to 1 Al and 2 Ti": 8, "H to 2 Al and 2 Ti": 1}}, "search": "The learned potential PET-MAD began 64 scans, tried tops in 96 further arrangements of the spectators, and refined the lowest. DFT tried 2 of its lowest paths, and a lower one may exist. Moves between sites, of the spectators too, are taken to be faster than the step.", "known_errors": ["Against 15 barriers of small molecules on Ru, Rh, Ir and NiAl, derived from measurements (three are those of functionals that match molecular beams, one of them RPBE), the mean absolute error was 0.41 eV (46% of the mean size) in rev-vdW-DF2, 0.50 (55%) in r²SCAN+rVV10, 0.35 (39%) in optB88-vdW and 0.16 (18%) in RPBE. On average rev-vdW-DF2 put the 7 from the gas 0.56 eV (77%) too low, the 5 splittings on the surface 0.29 eV (31%) too low and the 3 recombinations 0.28 eV (22%) too high. In rev-vdW-DF2, 29 differences between them of over 0.2 eV (0.87 on average) were 58% off, and 86% had the right sign. So rev-vdW-DF2 missed our pass mark (0.2 eV and 25%, with differences under 50% off and 85% right in sign). RPBE met it. Trends between faces are barely tested. No measured case had a halogen, a precursor or a large ligand, or was on Mo or a silicide.", "In all 26 whole reactions that were checked against tabulated enthalpies (of metal halides, carbonyls and RuO₄), all four methods put the way from the gaseous precursor to the film too far uphill, by a mean 1.6 to 1.9 eV a molecule (47% to 57% of the mean size). Their spread doesn't show this error, and how it's shared among the steps is unknown.", "That check is of clean faces. Among spectators only two values were checked, water's binding among O on Ru and CO's barrier to burning among O on Rh (with 0.44 of a layer, against the measured 0.5), and the mean absolute error was 0.18 eV (20% of the mean size) in rev-vdW-DF2, 0.33 (37%) in r²SCAN+rVV10, 0.18 (21%) in optB88-vdW and 0.27 (30%) in RPBE. These are too few for a pass.", "A lower arrangement may exist. A fragment that is no step's reactant has seldom had such a start.", "Of 161 random states and tops on covered faces, a search twice as long from another seed found one lower by over 0.1 eV for 29 (18%), by 1.12 eV at most, and only a higher one for 25. It found one for 1 of the 2 that had none.", "In 14 random cases with no spin in the narrower cells, VASP's r²SCAN+rVV10 gave the saddles' heights over their two ends within 0.008 eV of this program's on average (1.0% of their mean size), and 0.04 eV at worst."], "outcome": "The top is a saddle that was converged on DFT's forces, with a negative curvature along its mode. DFT relaxations from its two sides gave the structures before and after it. Those could stop at 0.05 eV/Å, so either may be a shelf and no true minimum. It's the highest point of a path of several stages, not all of which DFT followed.", "top_above_the_reactants_eV": {"covered": {"RPBE": 1.32}, "clean": {"rev-vdW-DF2": 1.01, "r²SCAN+rVV10": 1.1, "optB88-vdW": 1.12, "RPBE": 1.66}}, "top_above_the_free_molecule_eV": {"covered": {"RPBE": 0.65, "signs": "differ, but only by RPBE's"}, "clean": {"rev-vdW-DF2": 0.08, "r²SCAN+rVV10": 0.19, "optB88-vdW": 0.04, "RPBE": 1.45}}, "rise_of_the_top_from_the_clean_face_eV": {"r²SCAN+rVV10": -0.97, "optB88-vdW": -0.9, "RPBE": -0.79, "signs": "agree"}, "entrance": "PET-MAD pressed the molecule through the layer onto the slab and lifted it off in several ways, and DFT relaxed only the highest point of the lowest one or two, with the height of its centre held and springs that keep its bonds from stretching far, which can raise it. A point whose layer then moved by over 0.8 Å is passed over, so the easiest way in may be lower. It lay 2.4 Å from the slab, and at -0.56 eV against the free molecule in rev-vdW-DF2. So no clear barrier over the gas was seen, but the potential may hide one further in. In rev-vdW-DF2 it takes 0.6 eV/Å to hold it there, so it's on a steep slope, and the top lies elsewhere.", "rates": {"about": "By transition-state theory, at kT/h over the highest in free energy of the top and the two sides, with no tunnelling, diffusion or count of equivalent paths. Where two fragments meet, a constant is per site, and is to be multiplied by both coverages. The adsorbate's atoms vibrate harmonically on a rigid slab, with imaginary modes and those under 50 cm⁻¹ raised to that, which understates the entropy of what is loosely bound. They leave out the layer's own vibrations and the entropy of its arrangements. The products apart have no energy here, so no rise to them is counted.", "°C": [200, 300, 400], "forward": {"rev-vdW-DF2_zero_point_change_to_the_top_eV": -0.08, "rev-vdW-DF2_prefactor_over_the_top_at_300_°C_per_s": "3.2e+12", "log10_rate_constant_per_s": {"rev-vdW-DF2": [2.8, 4.5, 5.8], "r²SCAN+rVV10": [1.9, 3.8, 5.1], "optB88-vdW": [1.9, 3.8, 5.1], "RPBE": [-0.8, 1.6, 3.3], "range": [3.6, 2.9, 2.5], "range_without_RPBE": [0.9, 0.7, 0.7]}}, "from_the_gas": {"about": "Of an ideal gas that is trapped at every collision, and then either leaves or takes this step, on 15 sites a nm². It assumes a free way to where the path begins, which may be a ready hole in the layer, so the real chance may be orders of magnitude lower.", "collisions_per_site_and_s_at_10_Pa": [5500.0, 5000.0, 4600.0], "log10_chance_per_collision_if_the_way_in_is_free": {"rev-vdW-DF2": [0.0, 0.0, -0.1], "r²SCAN+rVV10": [0.0, 0.0, -0.1], "optB88-vdW": [0.0, 0.0, 0.0], "RPBE": [-12.2, -10.9, -9.9], "range": [12.2, 10.9, 9.9], "range_without_RPBE": [0.0, 0.0, 0.1]}}}, "in_rev-vdW-DF2": {"apart": {"TiCpCl3*": "Ti to 2 Al; Cl to 1 Al (×3)"}, "along_the_path": {"before": {"eV_against_the_top_on_the_structures_mesh": -0.54, "parting_Ti1–C2_Å": 2.52, "bonded": "Ti to 4 Al and 1 Ti; C to 1 Al (×2); Cl to 1 Al (×3)"}, "top": {"eV_against_the_top_on_the_structures_mesh": 0.0, "parting_Ti1–C2_Å": 3.3, "bonded": "Ti to 4 Al and 1 Ti; C to 1 Al; Cl to 1 Al (×3); Ti to a spectator's H"}, "after": {"eV_against_the_top_on_the_structures_mesh": -0.67, "parting_Ti1–C2_Å": 5.32, "bonded": "Ti to 4 Al and 1 Ti; C to 1 Al (×2); Cl to 1 Al (×3); Ti to a spectator's H"}}, "at_the_top": {"bonds_to_the_slab_Å": {"Ti1–Ti(s)": [2.67], "Ti1–Al(s)": [2.83, 2.87, 2.87, 2.93], "C2–Al(s)": [2.31], "Cl12–Al(s)": [2.56], "Cl13–Al(s)": [2.36], "Cl14–Al(s)": [2.31]}, "own_bonds_Å": {"C2–C4": 1.44, "C4–C6": 1.4, "C6–C8": 1.44, "C2–C10": 1.46, "C8–C10": 1.38, "Ti1–Cl12": 2.35, "Ti1–Cl13": 2.46, "Ti1–Cl14": 2.51}, "bader_charge_e": -1.76, "bader_charges_e": {"Ti1": 1.18, "C2": -0.39, "C4": -0.05, "C6": -0.19, "C8": -0.06, "C10": -0.1, "Cl12": -0.73, "Cl13": -0.77}, "work_function_eV": {"the_layer_alone": 3.94, "with_it": 4.29}, "moment_of_the_cell_μB": 0.51, "wavenumbers_cm-1": "51i 52 66 76 94 114 127 137 139 147 162 175 179 182 198 253 276 337 582 585 694 720 738 806 810 851 863 969 981 1031 1048 1094 1213 1288 1358 1389 1453 3010 3072 3083 3100 3142", "to_the_nearest_spectators_Å": ["Ti1–H(l) 2.08", "C4–H(l) 2.66", "C8–H(l) 2.91"], "structure_Å": "Ti1 0.00 0.00 1.51; C2 -2.76 1.54 2.44; H3 -1.87 1.19 2.96; C4 -3.99 0.79 2.50; H5 -4.06 -0.29 2.54; C6 -5.07 1.68 2.53; H7 -6.11 1.41 2.74; C8 -4.53 3.02 2.57; H9 -5.12 3.94 2.67; C10 -3.15 2.95 2.54; H11 -2.46 3.78 2.66; Cl12 1.21 1.78 2.45; Cl13 -1.64 -1.60 2.40; Cl14 1.75 -1.57 2.38; Ti(s) -0.09 -0.04 -1.16; Al(s) 1.99 -1.49 0.08; Al(s) -2.07 -1.49 0.08; Al(s) 1.92 1.43 0.02; Al(s) -2.13 1.43 0.22; H(l) -0.05 -1.48 0.04; H(l) -4.05 1.35 -0.10; H(l) -4.27 4.11 -0.12"}}, "notes": ["TiCpCl3* is bound differently on the clean face (Cl to 1 Al (×2)), so the two faces' values are of unlike states.", "On the clean face, the saddle's mode hardly changes the reacting Ti–C distance, so it's mainly another motion, such as a turn, a slide or an approach to the slab."], "doubts": ["Some of these results are doubtful; see the notes after them."], "notes_on_the_results": {"doubts": ["TiCpCl3* has a moment, but r²SCAN+rVV10 would make the whole slab a magnet. So that method ran without spin, and its energy includes rev-vdW-DF2's change with spin, of -0.14 eV.", "TiCpCl3* on the clean face has a moment, but r²SCAN+rVV10 would make the whole slab a magnet. So that method ran without spin, and its energy includes rev-vdW-DF2's change with spin, of -0.10 eV.", "TiCpCl3* on the clean face has a moment in RPBE that differs from rev-vdW-DF2's by over 2 μB, so that energy may include the slab's own magnetism.", "The top has a moment, but r²SCAN+rVV10 would make the whole slab a magnet. So that method ran without spin, and its energy includes rev-vdW-DF2's change with spin, of -0.01 eV.", "The clean face's top has a moment, but r²SCAN+rVV10 would make the whole slab a magnet. So that method ran without spin, and its energy includes rev-vdW-DF2's change with spin, of -0.01 eV.", "The clean face's top has a moment in RPBE that differs from rev-vdW-DF2's by over 2 μB, so that energy may include the slab's own magnetism."]}, "run_times": ["a search for a fragment's layers with the learned potential PET-MAD (116 atoms): 2,488 s on 16 vCPUs (AMD EPYC).", "anneals by molecular dynamics, and relaxations with a learned potential, and not DFT (93 atoms): 123 s on one shared H100.", "relaxations with a learned potential, and not DFT (93 atoms): 2 s on one shared H100.", "rev-vdW-DF2 relaxation of a slab in our DFT code, 5 runs (93 atoms): 52 to 106 s each on 16 vCPUs (AMD EPYC, Intel Xeon).", "rev-vdW-DF2 single point on a slab in our DFT code, with a search for lower electronic states, 4 runs (93 to 107 atoms): 56 to 358 s each on 16 vCPUs (AMD EPYC, Intel Xeon).", "a search for a fragment's poses with the learned potential PET-MAD (98 atoms): 738 s on 16 vCPUs (AMD EPYC).", "a search for a step's saddles with the learned potential PET-MAD, 2 runs (98 to 107 atoms): 5,709 to 11,184 s each on 16 vCPUs (Intel Xeon).", "a search for a fragment's poses among spectators with the learned potential PET-MAD (107 atoms): 585 s on 16 vCPUs (AMD EPYC).", "rev-vdW-DF2 search for a saddle and its ends in our DFT code, with the learned potential PET-MAD choosing the steps (107 atoms): 4,747 s on 16 vCPUs (Intel Xeon).", "r²SCAN+rVV10 single point on a slab in our DFT code, with a search for lower electronic states, 2 runs (93 to 107 atoms): 114 to 232 s each on 16 vCPUs (AMD EPYC, Intel Xeon).", "optB88-vdW single point on a slab in our DFT code, with a search for lower electronic states (93 atoms): 100 s on 16 vCPUs (Intel Xeon).", "RPBE single point on a slab in our DFT code, with a search for lower electronic states (93 atoms): 51 s on 16 vCPUs (Intel Xeon).", "rev-vdW-DF2 single point on a slab in our DFT code, with a search for lower electronic states (107 atoms): 380 s on 32 vCPUs (Intel Xeon).", "optB88-vdW single point on a slab in our DFT code, with a search for lower electronic states (107 atoms): 384 s on 32 vCPUs (Intel Xeon).", "RPBE single point on a slab in our DFT code, with a search for lower electronic states (107 atoms): 1,942 s on 32 vCPUs (Intel Xeon).", "rev-vdW-DF2 force constants of an adsorbate by finite differences in our DFT code, 3 runs (107 atoms): 1,094 to 2,975 s each on 16 vCPUs (Intel Xeon)."]}